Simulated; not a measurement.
{"what": "the O 1s and Si 2p XPS lines at a defect", "defect": "a dangling bond on Si, backed by three O", "passivant": "OH", "place": "5.9 Å into the amorphous SiO₂ from interface 1, Si(001) under nitrided SiO₂", "stack": "nitrided SiO₂ on Si(001)", "series": ["XPS lines: one dangling bond's passivants (at H148, a dangling bond on Si, backed by three O) in a stack of nitrided SiO₂ on Si(001), by the passivant", "XPS lines: OH on the dangling bonds in a stack of nitrided SiO₂ on Si(001)"], "model": "The clean cell has 262 atoms and is 12.2 × 12.2 Å in the plane. It repeats 18 Å of Si and 12 Å of amorphous SiO₂, with no vacuum. In the plane the Si has r²SCAN's lattice constant (a = 5.444 Å). The film is one small, fully bonded network of about 2.3 g/cm³, which stands in for the glass. It has six N atoms near interface 1 and three near interface 2, but its band edges and permittivity are taken as the pure oxide's. The channel's atoms with one, two and three bonds to O or N number 4, 4 and 2 at interface 1, and 4, 6 and 1 at interface 2. The cell is one of 48 networks that were annealed by switching bonds under a model of springs, with five H atoms on chosen sorts of site. The learned potential PET-MAD relaxed the lowest, and r²SCAN chose among eight for a low energy, a clean gap, a small field in the channel and a usual density. The cell was aged until 47 anneals and pushes with PET-MAD proposed nothing that r²SCAN put 0.01 eV lower. r²SCAN then relaxed its atoms and its period. A real interface has many local structures, and this is only one.", "method": "XPS binding energies by ΔSCF in VASP 6.6.1, with plane waves to 420 eV and PAW potentials, in the screened hybrid HSE06, the meta-GGA r²SCAN and the GGA PBEsol, each self-consistent. A binding energy is the total energy with one core electron taken from one atom, less the ground state's, with the atoms held. The valence electrons relax about the hole. The hole is spherical and has no spin, and the other core electrons are frozen, so there are no multiplets, spin–orbit splittings, satellites or widths. The structures were relaxed beforehand in our DFT code's HSE06. The runs have the one k-point (¼, ¼, ¼). The electron leaves the cell, and the hole's periodic images are removed by this study's own solution of Komsa and Pasquarello's model, with the layers' calculated optical permittivities. That leaves a lone hole at its nearest interface, with the thick layer on each side going on for ever, and with any layer of under 8.5 Å between them as it is. No layer has free carriers. The defect has the lowest form that a search found near its site, from starts that were built by rule or proposed by learned potentials. It's named as it was built, and its bonds show what it became. Only a few of the added and near atoms have a hole. Most near ones were picked for a bond to an added atom or for the largest change of their potential in our DFT code, so they aren't typical. Each charge has the spin that a search for lower electronic states found in our DFT code, and keeps it with the hole. Of the charges that stayed at the defect, those given are up to three that HSE06 has lowest as the Fermi level crosses the gap of Si, with the one at its top, and the neutral one of a bare O vacancy. None under −4 was tried, and those over +4 only for some impurities and added protons. The defect's own images are removed by that model too, with static permittivities, and its cell is lined up with the clean stack at the far atoms. The PAW files are H, N, O and Si_GW. VASP's warning from BRMIX comes once, as a charged cell's run starts from neutral atoms' densities, and is harmless there. Where mixing didn't settle, a run went on by direct minimisation, and any error from FEXCP is that first try's.", "known_errors": "Against measurements, this study's HSE06 values (r²SCAN's at metals) were off on average by 0.32 eV (28.4%) in 55 shifts of atoms at interfaces or defects (with the right sign in 50 of the 51 of 0.3 eV or more), 0.33 eV (12.1%) in 16 shifts between layers (with the right sign in 16 of the 16 of 0.3 eV or more) and 0.42 eV (42% of a typical shift of 1 eV) in 38 lines counted from another element's or from a metal's Fermi level. Our marks are 25% with nine right signs in ten for each of the first two groups, and 0.5 eV for the third. By those, the first misses. Without GeO₂'s values, whose miss led us to change Ge's PAW file, the first group was 0.29 eV (26.6%) off, and the first misses. 49 more measured values have no calculated one. A measured peak's assignment to a bonding is itself often inferred, and some were measured on another shell, as Ga's and Ge's 3d. Of the shifts in the first two groups, O's 12 were 0.50 eV (32.1%) off; Si's 36 were 0.20 eV (10.8%) off. As a test of the frozen core, HSE06's shifts between gas molecules were set against all-electron ΔSCF in PySCF: O 1s was, on average over 15 shifts, 0.02 eV (1%) off; Si 2p was, on average over 5 shifts, 0.26 eV (12%) too large. In r²SCAN, a cell of twice the area moved six shifts in three clean stacks by up to 0.04 eV (4% of a shift of 1 eV), and a 4 × 4 mesh of k-points by up to 0.01. A shift between two layers includes this model's interface dipole. Its error can only be judged from the band offsets, which have the functional's own error too. Over this study's defects the size checks average 0.02, 0.03 and 0.07 eV at charges 0, ±1 and ±2 (about 9, 3 and 6% of the initial-state changes), though far-reaching forms have none. At ±3 and ±4, where few have one, the correction for the defect's images averages 0.4 eV (25%). No higher charge has one, so those are the least sure. ", "conventions": "A shift is positive where the binding energy is higher, and counts from a layer's mean line in the clean stack: O 1s from that of the amorphous SiO₂ and Si 2p from that of the Si. A mean line is that of the layer's regular inner atoms, with their mean initial state and the mean screening of up to three of them. A shift's initial-state part is that of the core's Kohn–Sham level in the ground state, and its final-state part is the rest, which comes from how the hole is screened. Each binding energy is calculated as a difference from the same line in a gas, and put on an absolute scale by the measured O 1s at 539.9 eV in H₂O (as given in Huang, J. Chem. Theory Comput., 20, 7990, 2024) and Si 2p at 107.3 eV in SiH₄ (as given in Ozaki, arXiv:1607.05544, 2016). A shift uses no measured value. The valence edge of Si is its bulk's, at the layer's middle in the clean stack, in each functional's own bands, and a crystal's includes spin–orbit coupling. Its distance from this cell's last filled level is our DFT code's, with r²SCAN's for PBEsol. A measurement from the Fermi level is higher by that level's height over the edge. An IAO charge is an atom's charge in our DFT code's intrinsic atomic orbitals, in HSE06, without the hole. Atoms keep their numbers in the clean stack. A depth counts from the plane that divides two layers, which an interface's own atoms can lie on either side of. Both interfaces are Si(001) under nitrided SiO₂. Added atoms follow the last. A change is an atom's binding energy with the defect, less its own in the clean stack. Places in Å count from the defect's centre, with z across the layers.", "mean_lines_of_the_clean_stack": [{"line": "Si 2p", "layer": "Si", "inner_atoms": 90, "of_which_a_hole_counts_in_the_mean": 1, "shift_eV": "the zero", "Si 2p binding energy from the valence edge of Si, eV": {"HSE06": 99.14, "r²SCAN": 99.28, "PBEsol": 99.6}, "standard_deviation_of_their_initial_state_shifts_in_PBEsol_eV": 0.07, "slope_of_the_layer's_initial_state_shifts_along_z_in_PBEsol_eV_per_nm": 0.01, "part of the line that is screening by the other layers, in the continuum model, eV": 0.02}, {"line": "Si 2p", "layer": "amorphous SiO₂", "inner_atoms": 15, "of_which_a_hole_counts_in_the_mean": 3, "shift_eV": {"HSE06": 4.03, "r²SCAN": 4.15, "PBEsol": 3.76}, "Si 2p binding energy from the valence edge of Si, eV": {"HSE06": 103.17, "r²SCAN": 103.43, "PBEsol": 103.36}, "standard_deviation_of_their_initial_state_shifts_in_PBEsol_eV": 0.15, "slope_of_the_layer's_initial_state_shifts_along_z_in_PBEsol_eV_per_nm": -0.05, "part of the line that is screening by the other layers, in the continuum model, eV": -0.24}, {"line": "O 1s", "layer": "amorphous SiO₂", "inner_atoms": 36, "of_which_a_hole_counts_in_the_mean": 3, "shift_eV": "the zero", "O 1s binding energy from the valence edge of Si, eV": {"HSE06": 532.2, "r²SCAN": 532.53, "PBEsol": 532.69}, "standard_deviation_of_their_initial_state_shifts_in_PBEsol_eV": 0.14, "slope_of_the_layer's_initial_state_shifts_along_z_in_PBEsol_eV_per_nm": -0.05, "part of the line that is screening by the other layers, in the continuum model, eV": -0.22}], "the_same_atoms_in_the_clean_stack": [{"atom": "Si147", "place": "5.8 Å into the amorphous SiO₂ from interface 1", "bonds_angstrom": {"H148": 1.459, "O196": 1.627, "O199": 1.628, "O206": 1.631}, "iao_charge": 1.58, "Si 2p shift, eV": {"HSE06": 3.46, "r²SCAN": 3.57, "PBEsol": 3.2}, "parts_of_PBEsol's_shift_eV": {"initial_state": 0.99, "final_state": 2.21}}, {"atom": "O211", "place": "4.9 Å into the amorphous SiO₂ from interface 2", "bonds_angstrom": {"Si182": 1.611, "Si183": 1.623}, "bond_angles_degrees": [130], "iao_charge": -0.92, "O 1s shift, eV": {"HSE06": 0.02, "r²SCAN": 0.01, "PBEsol": 0.02}, "parts_of_PBEsol's_shift_eV": {"initial_state": 0.0, "final_state": 0.02}}], "with_the_defect": [{"charge": "0", "net_spin_moment_mu_B": 0, "Fermi levels at which our DFT code's HSE06 has it lowest of the charges that stayed at the defect, in eV over the valence edge of Si where that layer comes nearest, in a gap of 1.13 eV": [0.0, 1.13], "place": "5.4 Å into the amorphous SiO₂ from interface 2", "new_bonds_angstrom": {"Si147–O263": 1.61, "O263–H264": 0.96}, "atoms_with_a_hole": [{"atom": "O263", "which": "added", "place": "5.0 Å into the amorphous SiO₂ from interface 2", "bonds_angstrom": {"H264": 0.962, "Si147": 1.606}, "bond_angles_degrees": [123], "iao_charge": -0.86, "O 1s shift, eV": {"HSE06": -0.12, "r²SCAN": -0.11, "PBEsol": -0.19}, "parts_of_PBEsol's_shift_eV": {"initial_state": -0.39, "final_state": 0.2}}, {"atom": "Si147", "which": "bonded to the added O", "place": "5.7 Å into the amorphous SiO₂ from interface 1", "bonds_angstrom": {"O263": 1.606, "O196": 1.622, "O199": 1.626, "O206": 1.626}, "iao_charge": 1.83, "Si 2p shift, eV": {"HSE06": 3.89, "r²SCAN": 4.01, "PBEsol": 3.6}, "parts_of_PBEsol's_shift_eV": {"initial_state": 1.28, "final_state": 2.32}, "change_eV": {"HSE06": 0.43, "r²SCAN": 0.44, "PBEsol": 0.39}, "parts_of_PBEsol's_change_eV": {"initial_state": 0.29, "final_state": 0.1}}, {"atom": "O211", "which": "2.8 Å from the defect's centre", "place": "4.9 Å into the amorphous SiO₂ from interface 2", "bonds_angstrom": {"Si182": 1.624, "Si183": 1.642}, "bond_angles_degrees": [129], "iao_charge": -0.92, "O 1s shift, eV": {"HSE06": 0.38, "r²SCAN": 0.37, "PBEsol": 0.37}, "parts_of_PBEsol's_shift_eV": {"initial_state": 0.43, "final_state": -0.06}, "change_eV": {"HSE06": 0.35, "r²SCAN": 0.35, "PBEsol": 0.35}, "parts_of_PBEsol's_change_eV": {"initial_state": 0.42, "final_state": -0.07}}], "near_atoms_angstrom": {"O263": [0.23, 0.14, 0.36], "H264": [0.63, -0.73, 0.37], "Si147": [-0.86, 0.59, -0.73], "O199": [-0.17, 0.57, -2.21], "O196": [-2.08, -0.46, -0.86], "O206": [-1.29, 2.06, -0.18], "O211": [0.81, -2.6, 0.5], "O190": [1.99, -0.45, 2.14], "O249": [-0.31, 0.5, 3.09], "O248": [2.47, 0.79, -1.83], "Si176": [1.18, 1.35, -2.63], "O238": [-0.8, -2.02, 2.47], "O227": [0.98, -2.34, -2.16], "Si183": [-0.57, -3.04, 1.27], "Si159": [-2.49, -2.02, -1.0], "Si161": [1.29, 0.69, 3.03], "Si156": [-0.85, 3.32, 0.75], "O200": [0.96, 2.83, -1.98], "Si182": [1.46, -3.2, -0.87], "O203": [1.75, 2.08, 2.41], "Si178": [3.52, -0.5, 1.66]}, "PBEsol's initial-state changes of the near atoms' lines, with no hole, eV": {"Si147 2p": 0.29, "O199 1s": -0.01, "O196 1s": 0.06, "O206 1s": -0.05, "O211 1s": 0.42, "O190 1s": -0.13, "O249 1s": -0.08, "O248 1s": -0.02, "Si176 2p": -0.01, "O238 1s": 0.08, "O227 1s": 0.13, "Si183 2p": 0.21, "Si159 2p": 0.09, "Si161 2p": -0.09, "Si156 2p": -0.02, "O200 1s": -0.01, "Si182 2p": 0.21, "O203 1s": -0.05, "Si178 2p": -0.01}}], "agreement_of_the_functionals_on_the_changes": {"margin": 0.1, "all methods": {"on_each_atom's_sign": {"agree": 2, "disagree": 0}, "on_each_pair's_order": {"agree": 0, "disagree": 0, "too_close_to_tell": 1}}, "r²SCAN against HSE06": {"on_each_atom's_sign": {"agree": 2, "disagree": 0}, "on_each_pair's_order": {"agree": 0, "disagree": 0, "too_close_to_tell": 1}, "mean_difference": 0.005, "mean_absolute_difference_as_percent_of_the_mean_size": 1.3, "mean_absolute_difference_in_changes_between_atoms_as_percent_of_their_mean_size": null}, "PBEsol against HSE06": {"on_each_atom's_sign": {"agree": 2, "disagree": 0}, "on_each_pair's_order": {"agree": 0, "disagree": 0, "too_close_to_tell": 1}, "mean_difference": -0.02, "mean_absolute_difference_as_percent_of_the_mean_size": 5.1, "mean_absolute_difference_in_changes_between_atoms_as_percent_of_their_mean_size": null}}, "median minutes for one hole on 32 CPUs, with each functional starting from the last one's orbitals": {"PBEsol": 4.1, "r²SCAN": 5.2, "HSE06": 22.6}, "run_times": ["single points of the ground state in VASP, in PBEsol, then r²SCAN, then HSE06, 2 runs (262 to 263 atoms): 2,719 to 3,161 s each on 32 vCPUs (AMD EPYC).", "single points with a core hole in VASP, in PBEsol, then r²SCAN, then HSE06, 12 runs (262 to 263 atoms): 1,256 to 2,740 s each on 32 vCPUs (AMD EPYC, Intel Xeon)."]}